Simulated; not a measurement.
{"formula": "MgCd4Te5", "space_group": "I-4m2", "property": "point defect", "of": {"defect": "Cd on Te's site", "site": ["Te", "2c", 0, 0.5, 0.25]}, "method": {"name": "HSE06 supercell at one k-point, with the atoms held where r²SCAN+rVV10 left them after a search in PBEsol, and corrected for its size", "program": "VASP 6.6.1, with our DFT code for the band gap and the permittivities, and pydefect 0.10.1 for the correction", "known_error": "This sort of defect wasn't checked systematically, but donors' levels deeper than 0.1 eV were 0.3 eV from measured ones on average, and anion vacancies' 0.5 eV."}, "notes": ["Charges from +2 to −4 were calculated, in a supercell of 50 atoms whose images lie 10.3 Å apart. There, at one mean-value k-point, away from Γ, VASP relaxed 23 defect structures with PBEsol, and then, with r²SCAN+rVV10, the best at each charge that the defect held. A relaxation stops, often at its first step in the second functional, once it is predicted to gain under 4 meV more in the first or 8 meV in the second, and that gain is counted. One that runs out of steps may have up to 50 meV left. The size correction (after Kumagai and Oba) uses a static permittivity of 9.6 to 9.7 by axis. Of three sites it is on the one that is lowest at a charge of −4, by 0.18 and 0.97 eV in PBEsol. Its other charges were started only there, and on another site its levels may differ.", "Only the nearest neighbours are listed, so longer bonds may be left out.", "The remaining notes are on the crystal's structure and ground state.", "The gap in r²SCAN+rVV10 is typically 20 to 30% too narrow, by our tests.", "With spin–orbit coupling a gap in r²SCAN+rVV10 is usually too narrow, so it needn't be nearer the real one than the gap without."], "caution": "Some of these results are doubtful; see the notes after them.", "values": {"host_band_gap_eV": 1.86, "stable_charges": [2, 1, 0, -1], "transition_levels": [{"charges": "+2/+1", "above_valence_band_eV": 1.15, "below_conduction_band_eV": 0.71}, {"charges": "+1/0", "above_valence_band_eV": 1.17, "below_conduction_band_eV": 0.69}, {"charges": "0/-1", "above_valence_band_eV": 1.73, "below_conduction_band_eV": 0.13}]}, "structure": {"cell": {"a": 4.602, "c": 32.477}, "sites": [["Mg", "2a", 0, 0, 0], ["Cd", "4e", 0, 0, 0.1997], ["Cd", "4e", 0, 0, 0.4009], ["Te", "2c", 0, 0.5, 0.25], ["Te", "4f", 0, 0.5, 0.0484], ["Te", "4f", 0, 0.5, 0.6494]], "relaxed_in": "r²SCAN+rVV10", "starting_structure": "a calculated one, made by putting other elements into a structure from the Materials Project or the Crystallography Open Database and relaxing it with the learned potential PET-OMat"}, "ground_state": {"method": "r²SCAN+rVV10", "program": "our DFT code", "energy_above_hull_meV_per_atom": 1, "magnetic_order": "none"}, "notes_on_the_results": {"notes": ["VASP then ran HSE06 on five of the defect's structures and on the perfect cell, with the atoms held. Those are the states that were stable in r²SCAN or might become so, and the hybrid hasn't tested any other charge. The valence-band top is the perfect cell's highest level, moved by r²SCAN's step from its k-point to the true top, and the gap of 1.9 eV is HSE06's by our DFT code. These values leave out spin–orbit coupling, which narrows the ground state's gap by 0.25 eV.", "As the Fermi level rises through the gap, the defect's charge goes from +2 to +1, then 0, then −1. (+2/+1) lies 1.15 eV above the valence-band top and 0.71 eV below the conduction-band bottom. (+1/0) lies 1.17 eV above the valence-band top and 0.69 eV below the conduction-band bottom. (0/−1) lies 1.73 eV above the valence-band top and 0.13 eV below the conduction-band bottom.", "Counting from the valence-band top, the study from r²SCAN+rVV10's energies, in the same gap, has (+2/0) at 0.94 eV; (0/−1) at 1.63 eV.", "At a charge of −1, with one unpaired electron and 58% of the atoms' spin on three Cd, it has 4 Cd at 2.72 to 2.92 Å, where Te had 4 Cd at 2.82 Å, and lies 0.5 Å off the site, and one Cd atom has moved 1.3 Å off its site. At a charge of 0, it has 4 Cd at 2.83 to 2.93 Å, where Te had 4 Cd at 2.82 Å, and lies 0.5 Å off the site, and 2 Cd atoms have moved 0.9 to 1.0 Å off their sites. At a charge of +1, with one unpaired electron and 57% of the atoms' spin on three Cd, it has 3 Cd at 2.80 to 3.20 Å, where Te had 4 Cd at 2.82 Å (of which 1 Cd is now 3.45 Å away). At a charge of +2, it has 3 Cd at 3.01 to 3.10 Å, where Te had 4 Cd at 2.82 Å (of which 1 Cd is now 4.70 Å away), and lies 1.2 Å off the site.", "Not every starting structure settled in the search for a distortion that traps a hole at a charge of −2, so a lower state at a charge of −1 may have been missed.", "The charge +1 is stable by only 0.01 eV, which is within this method's error, so it may not be stable at all."]}, "run_times": {"this_property": ["Our DFT code, r²SCAN single point, 2 runs (10 atoms): 7 s (25 k-points) and 15 s (128 k-points) on 4 vCPUs (Intel Xeon Platinum 8488C).", "Our DFT code, r²SCAN single point with band energies, 3 runs (10 atoms): from 10 s (25 k-points, bands at 3 k-points) to 24 s (25 k-points, bands at 49 k-points) on 4 vCPUs, summing to 45 s.", "Our DFT code, HSE06 single point (10 atoms, 25 k-points): 37 s on 16 vCPUs (AMD EPYC).", "Our DFT code, r²SCAN DFPT Γ-point phonons, permittivity and Born charges with their ground state (10 atoms, 49 k-points, 200-point k-mesh for the density and further k-points of its own for the field's response): 3.2 min on 4 vCPUs (AMD EPYC 9R45).", "pydefect, finite-size charge corrections, 30 runs: 2 to 4 s each on 4 vCPUs, summing to 73 s.", "Its runs, timed or not, include those on the perfect crystal, and the semilocal search for the defect's structures."]}}